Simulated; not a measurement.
{"formula": "C22H36F8I2N2O2", "space_group": "P-1", "property": "orbital make-up of the electronic states", "method": {"name": "r²SCAN+rVV10, with Löwdin's projections of the states", "program": "our DFT code", "known_error": "In our tests on 61 crystals, our DFT code and VASP agreed within 0.05 eV on a centre and 1 point on a share nine times in ten, but another choice of orbitals often changes a share by 10 to 60% of itself, and typically moves a centre by 0.1 eV, or by 0.3 for an early metal's d and 0.7 for a metal's p."}, "notes": ["Our DFT code projects the states on free atoms' orbitals, made orthogonal by Löwdin's method, and our own script averages over energy, so counts and shares are approximate.", "A shell's centre is the mean energy of the middle 80% of its filled states, over all its element's atoms, and its marks are the means around their 10% and 90% points. Its count includes its share of the bonds, so a formally empty shell has one too.", "Energies are from the valence-band top, and states are counted down to −12 eV. A shell may have gaps between its marks, so its centre is a mean and needn't be a level. Weight in a distant band can pull a mark far out, and the centre too.", "The shares of the highest filled and the lowest empty state are means over any states that are degenerate with them. Those within 0.3 eV can differ, since a flatter band nearby can outweigh that state.", "The rest of the states lies in shells that aren't named, such as most elements' outer s, or in no orbital, as between the atoms.", "These states are calculated without spin–orbit coupling, which would split I 5p.", "The remaining notes are on the crystal's structure and ground state.", "r²SCAN+rVV10 can choose the wrong magnetic order, or give one to a crystal that really has none."], "caution": "Some of these results are doubtful; see the notes after them.", "structure": {"cell": {"a": 5.594, "b": 10.91, "c": 12.157, "alpha": 67.31, "beta": 87.15, "gamma": 90.08}, "sites": [["C", "2i", 0.0608, 0.4312, 0.022], ["C", "2i", 0.1117, 0.3708, 0.1566], ["C", "2i", 0.0983, 0.3451, 0.6302], ["C", "2i", 0.2287, 0.0941, 0.8583], ["C", "2i", 0.249, 0.3411, 0.732], ["C", "2i", 0.2592, 0.093, 0.5739], ["C", "2i", 0.2612, 0.3396, 0.5286], ["C", "2i", 0.3796, 0.7633, 0.5268], ["C", "2i", 0.3913, 0.2135, 0.7832], ["C", "2i", 0.411, 0.2141, 0.5646], ["C", "2i", 0.4141, 0.7686, 0.1405], ["H", "2i", 0.0314, 0.7376, 0.3395], ["H", "2i", -0.005, 0.4361, 0.5997], ["H", "2i", 0.0716, 0.0855, 0.8119], ["H", "2i", 0.0938, 0.0832, 0.6281], ["H", "2i", 0.1375, 0.3485, 0.8054], ["H", "2i", 0.1598, 0.3432, 0.4527], ["H", "2i", 0.1675, 0.1055, 0.9406], ["H", "2i", 0.2125, 0.1036, 0.4845], ["H", "2i", 0.2646, 0.6811, 0.5293], ["H", "2i", 0.2722, 0.8517, 0.5067], ["H", "2i", 0.2894, 0.6883, 0.194], ["H", "2i", 0.3145, 0.8593, 0.1003], ["H", "2i", 0.3291, 0.0025, 0.8821], ["H", "2i", 0.3612, 0.0026, 0.6125], ["H", "2i", 0.374, 0.4267, 0.7009], ["H", "2i", 0.3824, 0.4267, 0.4958], ["H", "2i", 0.45, 0.7375, 0.6149], ["H", "2i", 0.4976, 0.7427, 0.0696], ["O", "2i", 0.3206, 0.8992, 0.2884], ["N", "2i", 0.4875, 0.8146, 0.3167], ["I", "2i", 0.244, 0.17, 0.2061], ["F", "2i", 0.0832, 0.654, 0.0015], ["F", "2i", 0.0902, 0.6326, 0.7772], ["F", "2i", 0.2729, 0.4487, 0.1792], ["F", "2i", 0.2725, 0.4442, 0.9601]], "relaxed_in": "r²SCAN+rVV10", "starting_structure": "a measured one from the Crystallography Open Database"}, "values": {"filled_shells": {"C 2p": {"electrons_per_atom": 2.7, "centre_eV": -5.43, "lower_mark_eV": -9.4, "upper_mark_eV": -3.1}, "H 1s": {"electrons_per_atom": 0.7, "centre_eV": -5.23, "lower_mark_eV": -8.9, "upper_mark_eV": -3.3}, "O 2p": {"electrons_per_atom": 4.4, "centre_eV": -3.8, "lower_mark_eV": -8.2, "upper_mark_eV": -0.8}, "N 2p": {"electrons_per_atom": 2.8, "centre_eV": -6.06, "lower_mark_eV": -10.6, "upper_mark_eV": -0.3}, "I 5p": {"electrons_per_atom": 4.8, "centre_eV": -2.43, "lower_mark_eV": -5.3, "upper_mark_eV": -2.0}, "F 2p": {"electrons_per_atom": 4.9, "centre_eV": -7.43, "lower_mark_eV": -10.7, "upper_mark_eV": -5.4}}, "shares_within_0.3_eV_of_the_valence_band_top_percent": {"N 2p": 42, "O 2p": 38, "C 2p": 12, "H 1s": 2, "I 5p": 1, "F 2p": 1, "the rest": 5}, "shares_within_0.3_eV_of_the_conduction_band_bottom_percent": {"N 2p": 34, "O 2p": 25, "C 2p": 15, "I 5p": 11, "H 1s": 2, "F 2p": 2, "the rest": 11}, "shares_of_the_highest_filled_state_percent": {"N 2p": 42, "O 2p": 38, "C 2p": 12, "H 1s": 2, "I 5p": 1, "F 2p": 1, "the rest": 5}, "shares_of_the_lowest_empty_state_percent": {"N 2p": 34, "O 2p": 24, "C 2p": 15, "I 5p": 11, "H 1s": 2, "F 2p": 2, "the rest": 12}}, "ground_state": {"method": "r²SCAN+rVV10", "program": "our DFT code", "energy_above_hull_meV_per_atom": 262, "magnetic_order": "antiferromagnetic", "kind_of_order_is_decided_in_this_method": false}, "notes_on_the_results": {"notes": ["What a shell has below the lowest energy that is counted, as in the 2s bands of N, O and F, is left out, so its count can be short. That limit may run through a band here, so the marks and centres of N 2p and F 2p may depend on it.", "The remaining notes are on the crystal's structure and ground state.", "Its volume ends 5% smaller than in the measured structure from which it began. The calculation leaves out thermal and zero-point expansion.", "The magnetic order is undecided, since the lowest states are too close to rank with confidence.", "The gap depends on the order: in r²SCAN+rVV10 and on the same k-points, another state, with a net moment of 1.0 μB per formula unit, has a gap that is 0.12 eV narrower.", "Where a spin is spread over several atoms, as here, the gap in r²SCAN+rVV10 was typically about half of HSE06's in our tests."]}, "run_times": {"this_property": ["Our DFT code, r²SCAN+rVV10 single point with density of states (72 atoms, 45 k-points, 300-point k-mesh for the density of states, spin-polarised): 26 min on 16 vCPUs (Intel Xeon)."]}}